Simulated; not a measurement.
{"film": "amorphous In–Ga oxide (In:Ga = 2:1)", "defect": "one added H", "method": "Plane-wave PAW DFT in VASP 6.6.1, with the potentials In_d, Ga_d_GW, Zn, O and H, at 450 eV, in a periodic amorphous cell of about 72 metal atoms, made self-consistent at the one k-point (¼, ¼, ¼). Each run begins with a rough one in PBEsol, which in a charged cell gives a BRMIX warning, as it starts from neutral atoms. Every run is a single point at a structure that r²SCAN relaxed in our DFT code, in a cell that a learned potential had quenched. A defect's structure is a minimum from a search about one site. It needn't be the lowest there, nor its charge the stable one. The cell has one defect for about 100 O, and a uniform background cancels any charge. Its O are matched to the perfect film's by the least movement, which also names any vacant site, and a distance from the defect is from the nearest of that site and its H. r²SCAN and LAK are meta-GGAs, and HSE06 is a screened hybrid. A quadrupole coupling, as NMR sees it, is C_Q = eQV_zz/h, where V_zz is the largest principal value in size of the electric field gradient at the nucleus, with the atoms at rest and no spin. η is that tensor's asymmetry, from 0 to 1, and near 1 the sign of C_Q means little. Q is 2.85783 for ²H, −25.58 for ¹⁷O, 772 for ¹¹⁵In, 107 for ⁷¹Ga and 122 for ⁶⁷Zn, in mb (Pyykkö, Mol. Phys. 116, 1328, 2018), the last good to 8%. The cores are frozen, so their polarisation is left out. The atoms described are any H, any hydroxyl's O, the nearest metal to any H on metal and, where electrons are trapped, the nearby metal or pair of metals whose spheres gain most s electrons in r²SCAN. Beside an H, those must also match the metals that hold the electrons in our DFT code. If that leaves no O or no metal, the most changed one is added, which is that within 4 Å whose 1s level the defect moves most, up or down. In, Ga and Zn count as bonded to O within 2.65, 2.35 and 2.5 Å, and to H within 2.45, 2.2 and 2.25, and H to O within 1.3.", "film's_making": "The film is modelled by 8 cubic, periodic and stoichiometric cells of 180 atoms, with no surface and no hydrogen of their own. A learned potential cooled each from a melt, at 10 K/ps from 1,900 to 700 K, at no pressure. r²SCAN relaxed the cells to zero pressure, though a cube keeps a shear stress of about 1 GPa, and aged them: it put a vacancy (neutral, and +2) or a proton at each O, or a hydride beside each metal atom, relaxed, undid that and relaxed again, and kept any form that was over 0.04 eV lower with no O–O or metal–metal bond. A wider search can still find lower ones. A sputtered or ALD film isn't made so, and its structure may differ.", "known_errors": "Against PySCF's r²SCAN with all electrons in 11 small molecules, the gradients at In, Ga and Zn were on average 10 to 12% too small with the usual potentials, and 2 to 4% with semicore ones, which free the next s and p shells. With either they were about 4% too small at O, and 3% too large at H. In four cells of amorphous InGaZnO₄, semicore potentials raised In's by 10%, Ga's by 9% and Zn's by 4%. No value here is corrected for that. In five defects' cells with the usual potentials, a cutoff of 600 eV or four k-points moved an element's in r²SCAN by under 1% on average. No larger cell was tried, and no second code has repeated a film.", "lab_check": "Against seven measured couplings of Zn, Ga and O in crystalline oxides and hydroxides, r²SCAN's median miss was 20%, which misses our bar of 15%, LAK's 20% and HSE06's 18%. r²SCAN's were 20 to 26% too small at three Ga, 43% at the one Zn, and up to 17% too large at three O. With semicore potentials, which we tried afterwards, its median miss was 18%. We found none at In or H, or in a film.", "series": "Quadrupole couplings: added H atoms in amorphous In–Ga oxide (In:Ga = 2:1)", "cell": {"name": "cell 6, site 137", "atoms_with_no_defect": "In48 Ga24 O108", "side_Å": 13.28, "film's_density_g/cm³": 6.44}, "charge": "+1", "hydrogen_is": "a hydroxyl", "atoms_within_4_Å_of_the_defect_or_described_below,_by_their_numbers_in_this_cell,_xyz_in_Å": "H 180: 0.00 0.00 0.00; O 129: -0.86 -0.33 -0.37; O 137: 1.60 0.84 0.31; In 47: -0.39 -0.20 -2.51; In 6: -2.09 1.48 -0.13; Ga 55: 2.17 -0.54 1.41; O 98: -1.88 0.75 1.94; O 124: -1.11 1.87 -1.96; O 155: 0.89 -0.72 2.72; In 15: -2.29 -1.27 1.42; O 150: 2.11 -2.10 0.46; O 108: 0.46 -2.17 -2.18; O 157: 1.42 0.75 -2.78; O 122: -0.64 3.13 0.43; In 14: 1.41 2.87 0.92; O 131: -1.80 -2.91 0.28; In 28: 2.80 1.36 -1.46; Ga 68: -1.04 -3.01 -1.37; In 45: -0.23 0.94 3.50; O 140: -2.25 -1.99 -2.45; O 123: 1.64 3.35 -1.14; In 1: 2.75 -2.34 -1.49; O 154: -3.91 -0.37 0.20", "nuclei": [{"nucleus": "²H of atom 180", "is": "a hydroxyl's H", "neighbours_(and_how_many_O_each_metal_has)": "nearest O at 0.989 and 1.83 Å; its O has In at 2.20 Å (6 O), In at 2.20 Å (7 O), In at 2.48 Å (6 O)", "C_Q_MHz": {"r²SCAN": 0.227, "LAK": 0.226, "HSE06": 0.227}, "η": {"r²SCAN": 0.03, "LAK": 0.03, "HSE06": 0.03}}, {"nucleus": "¹⁷O of atom 129", "is": "a hydroxyl's O", "neighbours_(and_how_many_O_each_metal_has)": "In at 2.20 Å (6 O), In at 2.20 Å (7 O), In at 2.48 Å (6 O); H at 0.989 Å", "from_the_defect_Å": 0.99, "in_the_perfect_film": "In at 2.09 Å (5 O), In at 2.11 Å (6 O), In at 2.28 Å (6 O), In at 2.46 Å (6 O)", "moved_from_there_Å": 0.85, "in_the_perfect_film_in_r²SCAN": {"C_Q_MHz": -2.81, "η": 0.81}, "C_Q_MHz": {"r²SCAN": -5.07, "LAK": -5.39, "HSE06": -5.02}, "η": {"r²SCAN": 0.53, "LAK": 0.46, "HSE06": 0.56}}, {"nucleus": "¹¹⁵In of atom 47", "is": "the most changed metal within 4 Å", "neighbours": "O at 2.05, 2.11, 2.18, 2.20, 2.26 and 2.58 Å; nearest metal Ga at 3.11 Å", "from_the_defect_Å": 2.55, "in_the_perfect_film": "O at 2.03, 2.09, 2.13, 2.16 and 2.22 Å; nearest metal Ga at 3.17 Å", "moved_from_there_Å": 0.22, "in_the_perfect_film_in_r²SCAN": {"C_Q_MHz": -205, "η": 0.81}, "C_Q_MHz": {"r²SCAN": 126, "LAK": 125, "HSE06": 132}, "η": {"r²SCAN": 0.58, "LAK": 0.57, "HSE06": 0.59}}], "other_atoms_within_4_Å": {"columns": "the atom (and its neighbours), its distance from the defect in Å, C_Q in MHz in the perfect film in r²SCAN, the same here in r²SCAN, LAK and HSE06, and η here in r²SCAN", "rows": ["O 137 (In2Ga) 1.83 3.58 -3.14 -2.95 -3.31 0.85", "In 6 (7 O, was 6 O) 2.56 249 245 243 255 0.90", "Ga 55 (4 O) 2.64 4.5 5.9 5.8 6.0 0.67", "O 98 (In4) 2.81 1.87 2.31 2.11 2.49 0.81", "O 124 (In4) 2.93 -1.80 2.07 -1.96 2.20 0.99", "O 155 (InGa2) 2.95 5.86 5.78 5.39 6.03 0.06", "In 15 (6 O) 2.98 -237 269 267 281 0.81", "O 150 (InGa2) 3.01 4.95 4.96 4.53 5.19 0.46", "O 108 (In3Ga) 3.12 2.06 -1.85 -1.77 -1.88 0.64", "O 157 (In3) 3.21 5.33 5.33 4.85 5.64 0.29", "O 122 (In3Ga) 3.23 2.36 2.00 1.88 2.08 0.27", "In 14 (5 O) 3.33 -203 -212 -209 -223 0.58", "O 131 (In2Ga) 3.43 5.19 5.43 4.96 5.70 0.56", "In 28 (6 O) 3.44 -368 -387 -386 -409 0.42", "Ga 68 (4 O) 3.47 22.6 29.4 29.3 30.2 0.31", "In 45 (6 O) 3.63 -205 -194 -191 -206 0.26", "O 140 (In3Ga, was In2Ga) 3.87 4.42 -3.35 -3.15 -3.50 0.79", "O 123 (In4) 3.90 1.96 2.05 1.84 2.20 0.24", "In 1 (6 O) 3.91 415 388 385 405 0.71", "O 154 (In5, was In4) 3.93 3.04 2.96 2.79 3.07 0.26"]}, "run_times": ["r²SCAN ground state, with core levels and field gradients, in VASP, 2 runs (180 to 181 atoms): 508 to 545 s each on 16 vCPUs (AMD EPYC, Intel Xeon).", "LAK ground state, with core levels and field gradients, in VASP (181 atoms): 563 s on 16 vCPUs (AMD EPYC).", "HSE06 ground state, with core levels and field gradients, in VASP (181 atoms): 3,377 s on 16 vCPUs (AMD EPYC)."]}